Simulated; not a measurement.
{"formula": "K3PrDy2Te6", "space_group": "C2/m", "property": "relaxed structure and formation energy", "method": {"name": "r²SCAN+rVV10", "program": "our DFT code"}, "notes": ["A learned potential took the relaxation's first steps, and DFT finished it. No distortion of lower symmetry was looked for, except any that an order of spins or orbitals brings, so the crystal may be unstable against one.", "The values with spin–orbit coupling rest on a further run, with no atom moved. All the others leave it out. In our tests on six compounds, our DFT code and VASP differed by 0.01 eV per atom on average in the coupling's effect on the formation energy.", "The hull is built from a list of measured and predicted phases of these elements, in the same method. Most of those were relaxed by a learned potential and then loosely by DFT, which in a few left the potential's cell as it was.", "A label such as K1 counts that element's sites, in the structure's order.", "The formation energy is relative to bcc K, double hcp Pr, hcp Dy (taken without spin, though weak 5d moments would lower that metal by about 20 meV per atom in r²SCAN with 4f frozen) and trigonal Te.", "Our list of phases has no other structure of this formula, so none was compared.", "Pr and Dy are calculated as trivalent, with their 4f electrons held in the core, so those moments and levels are left out. Their PAW files are pslibrary's, regenerated with an added f projector that was set by agreement with VASP.", "Holding 4f in the core leaves false steps in formation energy from one lanthanide to the next. The energy above the hull mostly cancels these steps. A frozen 4f shell overstates the lanthanides' contraction. In our r²SCAN tests against measured cells, insulators' volumes were typically 2% too large with Pr or Nd and 1 to 2% too small with Dy to Tm, against 0.5% too large with Y, La or Lu.", "The gap in r²SCAN+rVV10 is typically 20 to 30% too narrow, by our tests.", "With spin–orbit coupling a gap in r²SCAN+rVV10 is usually too narrow, so it needn't be nearer the real one than the gap without.", "Its values with spin–orbit coupling are our DFT code's without it, plus the changes that VASP finds in r²SCAN, since our DFT code can't add it with our PAW files that hold 4f electrons in the core."], "values": {"formation_energy_eV_per_atom": -1.659, "energy_above_hull_meV_per_atom": 3, "band_gap_eV": 1.53, "gap_is_direct": false, "least_direct_gap_eV": 2.12, "density_g_per_cm3": 5.24, "volume_Å3_per_atom": 35.65, "magnetic_order_without_4f_moments": "none", "formation_energy_with_spin_orbit_eV_per_atom": -1.645, "band_gap_with_spin_orbit_eV": 1.23, "least_direct_gap_with_spin_orbit_eV": 2.0, "dimensions_of_bonding": 3, "is_polar": false, "nearest_neighbours_Å": {"Dy–Te": 3.1, "Pr–Te": 3.19, "K–Te": 3.43}, "neighbours": {"K1": "6 Te (2 at 3.43 and 4 at 3.51 Å) [KTe₆ octahedron, angles 80 to 100°]", "K2": "6 Te (2 at 3.45, 2 at 3.49 and 2 at 3.51 Å) [KTe₆ octahedron, angles 79 to 101°]", "Pr": "6 Te at 3.19 Å [PrTe₆ octahedron, angles 87 to 93°]", "Dy": "6 Te at 3.10 Å [DyTe₆ octahedron]", "Te1": "2 Dy at 3.10 Å, 1 Pr at 3.19 Å and 3 K (1 at 3.43 and 2 at 3.49 Å)", "Te2": "2 Dy at 3.10 Å, 1 Pr at 3.19 Å and 3 K (1 at 3.45 and 2 at 3.51 Å)"}, "lowest_mixture_of_other_formulas": [{"formula": "KDyTe2", "space_group": "R-3m", "share_of_atoms": 0.667, "formation_energy_eV_per_atom": -1.656, "structure_is_by_analogy": true}, {"formula": "KPrTe2", "space_group": "R-3m", "share_of_atoms": 0.333, "formation_energy_eV_per_atom": -1.675, "structure_is_from": "the Materials Project"}], "energy_above_that_mixture_meV_per_atom": 3}, "structure": {"cell": {"a": 7.806, "b": 13.522, "c": 8.513, "beta": 107.82}, "sites": [["K", "2a", 0, 0, 0], ["K", "4g", 0, 0.3365, 0], ["Pr", "2d", 0, 0.5, 0.5], ["Dy", "4h", 0, 0.1672, 0.5], ["Te", "4i", 0.2282, 0, 0.7133], ["Te", "8j", 0.243, 0.3286, 0.7145]], "relaxed_in": "r²SCAN+rVV10", "before_relaxation": {"source": "a calculated one from the Alexandria database", "space_group": "C2/m", "cell": {"a": 7.875, "b": 13.641, "c": 8.661, "beta": 107.67}, "sites": [["K", "2a", 0, 0, 0], ["K", "4g", 0, 0.3358, 0], ["Pr", "2d", 0, 0.5, 0.5], ["Dy", "4h", 0, 0.167, 0.5], ["Te", "4i", 0.2277, 0, 0.7103], ["Te", "8j", 0.2417, 0.3288, 0.7111]]}}, "notes_on_the_results": {"notes": ["Through its 6 Te, Pr shares edges with 6 Dy. Through its 6 Te, Dy shares edges with 3 Pr and 3 Dy. That count leaves out K.", "No moments survive from a start with parallel spins.", "The band gap is indirect, from Γ to the zone-boundary point k = (0, 1, 0). The least direct gap lies at a point near k = (0, 0.84, 0). Here k is in the reciprocal axes of the conventional cell.", "In VASP's r²SCAN, the gap with spin–orbit coupling is 1.27 eV, against 1.57 eV without it. Its band edges weren't searched for again with spin–orbit coupling, so its gap with that may be too wide."], "on_the_method": {"known_error": "On compounds with a large volume per atom in our tests, it missed measured formation enthalpies by 0.06 eV per atom and volumes by 1.7% on average. Its competing phases and elements may have used any of our builds. Put on one zero, their energies agreed within 0.13 meV per atom in nine of ten, but about one magnetic run in fifty ended in another state."}}, "run_times": {"relaxation_and_ground_state": ["The learned potential PET-OMat, first guess at the structure, which DFT may not use (12 atoms): 7 s on 4 vCPUs (Intel Xeon).", "Our DFT code, r²SCAN+rVV10 single point (12 atoms, 3×3×3 k-mesh, spin-polarised): 62 s on 4 vCPUs (Intel Xeon).", "Our DFT code, r²SCAN+rVV10 relaxation, 2 runs (12 atoms): 7 s (3×3×3 k-mesh, 5 steps) and 15 s (100 k-points, 2 steps) on 16 vCPUs.", "Our DFT code, r²SCAN+rVV10 single point with band energies, 3 runs (12 atoms, 3×3×3 k-mesh): from 13 s (bands at 81 k-points) to 16 s (bands at 52 k-points) on 16 vCPUs (Intel Xeon), summing to 44 s."]}}